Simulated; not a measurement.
{"formula": "KNiCoF6", "space_group": "C2", "property": "band gap", "method": {"name": "HSE06, without phonons or spin–orbit coupling", "program": "dft", "known_error": "In our tests on 44 magnetic insulators of 3d metals, HSE06 missed the measured gap, mostly an edge of absorption, by 0.7 eV on average, and was usually too wide."}, "notes": ["Those differ slightly, which adds to the error of any difference between the runs, and can by itself fail a check.", "Whether the gap is direct is judged in the zone of the magnetic cell, which is twice as large as the crystal's primitive cell and folds its bands.", "Excitations within a partly filled d shell can absorb light far below this gap.", "The remaining notes are on the crystal's structure and ground state.", "The crystal's structure is within 0.1 Å of space group P312.", "r²SCAN+U can choose the wrong magnetic order, or give one to a crystal that really has none.", "With a U, an order of the d orbitals can distort a crystal far more than it really does."], "caution": "The crystal's structure or ground state is in some doubt; see the notes after the results.", "structure": {"cell": {"a": 5.233, "b": 9.112, "c": 5.692, "beta": 90.12}, "sites": [["K", "2a", 0, 0, 0], ["Ni", "2b", 0, 0.6688, 0.5], ["Co", "2b", 0, 0.3337, 0.5], ["F", "4c", 0.1258, 0.4942, 0.6842], ["F", "4c", 0.1751, 0.1899, 0.6854], ["F", "4c", 0.1942, 0.8143, 0.6915]], "relaxed_in": "r²SCAN+U (U = 2.4 eV on Ni and 2.3 eV on Co)", "starting_structure": "a guess, made by putting other elements into another crystal's structure, and relaxing or resizing it with learned potentials"}, "values": {"band_gap_eV": 3.1, "gap_type": "indirect, but nearly direct", "least_direct_gap_eV": 3.11, "sizes_of_the_largest_moments_within_atomic_spheres_μB": {"Co": 3.21, "Ni": 1.76, "F": 0.14}}, "ground_state": {"method": "r²SCAN+U", "program": "dft", "energy_above_hull_meV_per_atom": 34, "band_gap_eV": 1.96, "magnetic_order": "antiferromagnetic"}, "notes_on_the_results": {"notes": ["The remaining notes are on the crystal's structure and ground state.", "The crystal's relaxation began in space group P312 with 9 atoms in the primitive cell, and didn't keep that symmetry."]}, "run_times": {"this_property": ["HSE06 single point with band energies (18 atoms, 36 k-points, bands at 6 k-points, spin-polarised): 2.5 min on 16 vCPUs (Intel Xeon).", "PBEsol+U single point (18 atoms, 12 k-points, spin-polarised): 12 s on 4 vCPUs (Intel Xeon).", "PBEsol+U single point (18 atoms, 12 k-points, spin-polarised): 13 s on 16 vCPUs (Intel Xeon).", "PBEsol+U search for the lowest filling of the orbitals (18 atoms, 12 k-points, spin-polarised, light settings): 77 s on 4 vCPUs (Intel Xeon).", "HSE06 single point with band energies (18 atoms, 36 k-points, bands at 6 k-points, spin-polarised): 19 min on 16 vCPUs (Intel Xeon).", "Together these used 5.8 vCPU-hours."]}}